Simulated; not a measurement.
{"formula": "SrY5", "space_group": "Amm2", "property": "orbital make-up of the electronic states", "method": {"name": "r²SCAN, with Löwdin's projections of the states", "program": "our DFT code", "known_error": "In our tests on 61 crystals, our DFT code and VASP agreed within 0.05 eV on a centre and 1 point on a share nine times in ten, but another choice of orbitals often changes a share by 10 to 60% of itself, and typically moves a centre by 0.1 eV, or by 0.3 for an early metal's d and 0.7 for a metal's p."}, "notes": ["Our DFT code projects the states on free atoms' orbitals, made orthogonal by Löwdin's method, and our own script averages over energy, so counts and shares are approximate.", "A shell's centre is the mean energy of the middle 80% of its filled states, over all its element's atoms, and its marks are the means around their 10% and 90% points. Its count includes its share of the bonds, so a formally empty shell has one too.", "Energies are from the Fermi level, and states are counted down to −17 eV. A shell may have gaps between its marks, so its centre is a mean and needn't be a level. Weight in a distant band can pull a mark far out, and the centre too.", "Densities of states are of both spins, and are converged to about 5%, except beside narrow peaks and in dips. Those at the Fermi level are averaged over about 0.1 eV, so beside a steep edge they take in its tail.", "The rest of the states lies in shells that aren't named, such as most elements' outer s, or in no orbital, as between the atoms. Most metals' empty p shells aren't projected on, so their neighbours' counts and shares take in part of that weight.", "The empty d shell of Sr is projected on for the shares, and not for the counts.", "The d shells of Sr and Y are wide enough to take in part of the neighbours' states, so their weight in the filled states and at the Fermi level can be too high.", "The remaining notes are on the crystal's structure and ground state.", "r²SCAN can give a metal moments that are too large, or that the real one lacks, and can choose the wrong order."], "values": {"filled_shells": {"Y 4d": {"electrons_per_atom": 2.0, "centre_eV": -0.88, "lower_mark_eV": -1.9, "upper_mark_eV": -0.2}}, "states_at_the_fermi_level_per_eV_per_atom": 0.93, "mean_states_per_eV_per_atom_in_ranges_from_the_fermi_level": {"−1.5 to 0 eV": 1.2, "−0.3 to 0 eV": 0.92, "0 to 0.3 eV": 0.88, "0 to 1.5 eV": 1.43}, "shares_at_the_fermi_level_percent": {"Y 4d": 74, "Sr 4d": 12, "the rest": 14}, "states_at_the_fermi_level_per_eV_per_atom_of_its_element": {"Sr 4d": 0.68, "Y 4d": 0.82}}, "structure": {"cell": {"a": 6.037, "b": 3.686, "c": 19.438}, "sites": [["Sr", "2a", 0, 0, 0], ["Y", "2a", 0, 0, 0.3275], ["Y", "2a", 0, 0, 0.6715], ["Y", "2b", 0.5, 0, 0.1128], ["Y", "2b", 0.5, 0, 0.4377], ["Y", "2b", 0.5, 0, 0.7759]], "relaxed_in": "r²SCAN", "starting_structure": "a calculated one from the Alexandria database"}, "ground_state": {"method": "r²SCAN", "program": "our DFT code", "energy_above_hull_meV_per_atom": 101, "magnetic_order": "ferromagnetic"}, "notes_on_the_results": {"notes": ["Within 1.5 eV of the Fermi level the density of states, per eV and atom and averaged over about 0.1 eV, is highest (2.00) at +1.45 eV. Within 1.5 eV of the Fermi level it is lowest (0.76) at the lower end of that range."]}, "run_times": {"this_property": ["Our DFT code, r²SCAN single point with density of states, 2 runs (6 atoms, 600 k-points, 3,564-point k-mesh for the density of states, spin-polarised): 1.8 min each on 16 vCPUs (AMD EPYC).", "Of these, the runs added for the analysis of the shells (methods run: r²SCAN) used 29 vCPU-minutes.", "Of these, the runs added for the analysis of the Fermi level (methods run: r²SCAN) used 28 vCPU-minutes.", "A calculation may also rest on runs that weren't added for it."]}}